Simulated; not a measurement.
{"formula": "Y5Ni2Zn", "space_group": "I4/mcm", "property": "Bader charges", "method": {"name": "r²SCAN, with Bader's analysis of the density", "program": "our DFT code", "known_error": "In our tests on over 100 crystals, our DFT code's and VASP's mean charges of an element differed by 0.01 e in the median, and by about 0.3 e at most, in perchlorates, where our DFT code's match a calculation with all the electrons."}, "notes": ["A Bader charge is not an oxidation state: in a salt it's usually smaller, and in an alloy it also counts how the atoms share the space.", "Our own script averages the atoms' charges, and gives any maximum of the density on a bond between two like atoms of a non-metal or metalloid to those atoms.", "Electrons between the atoms, as in an electride, count as an atom's unless the density has a maximum there."], "caution": "The crystal's structure or ground state is in some doubt; see the notes after the results.", "values": {"mean_charges_e": {"Y": 1.26, "Ni": -2.06, "Zn": -2.12}, "mean_basin_volumes_Å3": {"Y": 19.7, "Ni": 27.4, "Zn": 35.8}, "electrons_outside_the_atoms_per_formula_unit": 0.07}, "structure": {"cell": {"a": 7.652, "c": 12.96}, "sites": [["Y", "4c", 0, 0, 0], ["Y", "16l", 0.1615, 0.6615, 0.1382], ["Ni", "8h", 0.3749, 0.8749, 0], ["Zn", "4a", 0, 0, 0.25]], "relaxed_in": "r²SCAN", "starting_structure": "a calculated one from the Alexandria database"}, "ground_state": {"method": "r²SCAN", "program": "our DFT code", "energy_above_hull_meV_per_atom": 26, "magnetic_order": "ferromagnetic", "kind_of_order_is_decided_in_this_method": false}, "notes_on_the_results": {"notes": ["The density has maxima away from the nuclei, whose 0.07 electrons per formula unit belong to no atom.", "The remaining notes are on the crystal's structure and ground state.", "The magnetic order is undecided, since the lowest states are too close to rank with confidence. DFT often gives a metal weak moments that the real one lacks, so this one's may not be real."]}, "run_times": {"this_property": ["Our DFT code, r²SCAN single point with Bader charges (16 atoms, 245 k-points, spin-polarised): 57 s on 16 vCPUs (AMD EPYC)."]}}